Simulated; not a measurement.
{"formula": "ZnCo2SbO6", "space_group": "P1", "property": "lattice thermal conductivity", "of": {"temperature_K": 600}, "method": {"name": "the phonons' Boltzmann equation with three-phonon, four-phonon and isotope scattering but none by spins, and wave-like tunnelling between branches, on forces from r²SCAN+U", "program": "The DFT code, phono3py 4.13 and FourPhonon 1.3, with our own scripts for the force constants", "known_error": "In our test of r²SCAN near 300 K on 7 crystals with such strongly damped phonons, it was typically a factor of 1.4 from the measured value, and mostly too low. None of those was a metal or a magnet, or held hydrogen."}, "notes": ["The crystal is taken as perfectly ordered, and any mixing of its elements on one kind of site, as in a solid solution, would usually lower the conductivity, and greatly if their masses differ widely.", "The conductivity is a mean over directions, for the perfect lattice as it is at 0 K, whether or not that survives to this temperature.", "The force constants were fitted to the forces in 142 randomly displaced supercells, with Born charges found by perturbation theory with PBEsol+U, on the crystal as relaxed in that, with a U of 3.32 eV on Co.", "The forces are those of the antiferromagnetic state that was calculated, at 0 K. Heat that the spins carry is left out, and so is their scattering of phonons. That scattering would lower the lattice's part, above all where the spins are disordered. In our test at 300 K, MnF₂, MnO and MnTe, and NiO and Fe₂O₃ with a U, came out at 0.7 to 1.4 times their measured conductivities, but Cr₂O₃ at 3.4 times.", "The strongest bonds set the cubic forces' share, which says little of a loosely held atom.", "The carriers' medians are weighted by the heat that each mode carries, and that of the free path needn't be the product of the other two. These medians follow whichever modes still carry the heat, so more scattering can raise them.", "Branches are counted from the lowest at each wavevector.", "The phonons' mesh has 891 wavevectors, and a listed mode's share of the heat is that of all its equivalent wavevectors together. The modes nearest Γ also stand for the longer waves that the mesh misses, so their shares, and those of the lowest frequencies, depend on the mesh.", "Tunnelling between branches is in the conductivity, and is left out of the shares of the heat and of the medians.", "An element's sites are numbered in the order in which the structure lists them.", "The heat capacity and the diffusivity too are the vibrations' alone.", "Wavevectors q are in the reciprocal axes of the conventional cell.", "The values leave out spin–orbit coupling.", "The remaining notes are on the crystal's structure and ground state.", "In our tests on oxides, the gap in r²SCAN with a U missed measured ones by 0.5 eV on average, and was about as often too wide as too narrow.", "r²SCAN+U can choose the wrong magnetic order, or give one to a crystal that really has none.", "With a U, an order of the d orbitals can distort a crystal far more than it really does."], "caution": "Some of these results are doubtful; see the notes after them.", "values": {"conductivity_W_per_m_K": 3.1, "conductivity_by_axis_W_per_m_K": {"a": 3.2, "b": 3.3, "c": 2.9}, "principal_conductivities_W_per_m_K": [2.6, 3.2, 3.3], "isotopically_pure_conductivity_W_per_m_K": 3.1, "conductivity_in_100_nm_grains_W_per_m_K": 2.5, "conductivity_by_axis_within_one_100_nm_grain_W_per_m_K": {"a": 2.7, "b": 2.8, "c": 2.4}, "frequency_below_which_heat_is_carried_in_100_nm_grains_cm-1": {"50%": 77, "90%": 209}, "percent_of_heat_by_the_lowest_three_branches_in_100_nm_grains": 81, "lattice_thermal_diffusivity_mm2_per_s": 0.85, "isochoric_heat_capacity_MJ_per_m3_K": 3.62, "heat_carriers": {"median_free_path_nm": 15, "median_speed_km_per_s": 3.3, "median_lifetime_ps": 4.1, "percent_of_heat_capacity_that_carries_half_the_heat": 0.63}, "frequency_below_which_heat_is_carried_cm-1": {"50%": 66, "90%": 177}, "percent_of_heat_by_frequency_cm-1": {"0 to 50": 31, "50 to 100": 46, "100 to 150": 10, "150 to 200": 4, "200 to 250": 2, "250 to 300": 1, "over 300": 5}, "percent_of_heat_by_branch": {"1": 23, "2": 37, "3": 24, "4": 2, "5": 1, "6": 1, "7 to 30": 10}, "modes_that_carry_the_most_heat": [{"branch": 3, "at": "q = (0, 0, 1/9)", "equivalent_wavevectors": 2, "frequency_cm-1": 48, "speed_km_per_s": 5.9, "lifetime_ps": 14, "percent_of_heat": 3.2}, {"branch": 3, "at": "q = (1/11, 0, 0)", "equivalent_wavevectors": 2, "frequency_cm-1": 47, "speed_km_per_s": 6.6, "lifetime_ps": 11, "percent_of_heat": 2.7}, {"branch": 3, "at": "q = (1/11, 1/9, 0)", "equivalent_wavevectors": 2, "frequency_cm-1": 57, "speed_km_per_s": 6.7, "lifetime_ps": 8.1, "percent_of_heat": 2.3}, {"branch": 3, "at": "q = (0, 1/9, 1/9)", "equivalent_wavevectors": 2, "frequency_cm-1": 59, "speed_km_per_s": 6.6, "lifetime_ps": 7.4, "percent_of_heat": 2.1}, {"branch": 1, "at": "q = (1/11, 0, −1/9)", "equivalent_wavevectors": 2, "frequency_cm-1": 27, "speed_km_per_s": 3.6, "lifetime_ps": 25, "percent_of_heat": 1.9}, {"branch": 2, "at": "q = (1/11, 0, −1/9)", "equivalent_wavevectors": 2, "frequency_cm-1": 34, "speed_km_per_s": 3.5, "lifetime_ps": 20, "percent_of_heat": 1.5}, {"branch": 1, "at": "q = (0, 1/9, 0)", "equivalent_wavevectors": 2, "frequency_cm-1": 31, "speed_km_per_s": 3.5, "lifetime_ps": 20, "percent_of_heat": 1.4}, {"branch": 2, "at": "q = (0, 1/9, 0)", "equivalent_wavevectors": 2, "frequency_cm-1": 36, "speed_km_per_s": 3.5, "lifetime_ps": 19, "percent_of_heat": 1.4}], "heat_capacity_weighted_anharmonic_linewidth_percent_of_frequency": 4.5, "cubic_forces_at_classical_thermal_displacements_percent_of_harmonic": 22, "four_phonon_percent_of_heat_carrying_phonons_scattering": 14, "tunnelling_percent_of_conductivity": 17}, "structure": {"cell": {"a": 5.08, "b": 5.136, "c": 5.46, "alpha": 62.25, "beta": 89.51, "gamma": 61.36}, "sites": [["Zn", "1a", 0, 0, 0], ["Co", "1a", 0.2677, 0.4615, 0.8158], ["Co", "1a", 0.7824, 0.4331, 0.3636], ["Sb", "1a", 0.4748, 0.0449, 0.439], ["O", "1a", 0.0738, 0.5222, 0.1682], ["O", "1a", 0.2024, 0.9317, 0.6584], ["O", "1a", 0.3899, 0.941, 0.1521], ["O", "1a", 0.5814, 0.2403, 0.6328], ["O", "1a", 0.6865, 0.2511, 0.1632], ["O", "1a", 0.8598, 0.5715, 0.6217]], "relaxed_in": "r²SCAN+U (U = 2.3 eV on Co)", "starting_structure": "a calculated one from the Alexandria database"}, "ground_state": {"method": "r²SCAN+U", "program": "dft", "energy_above_hull_meV_per_atom": 97, "magnetic_order": "antiferromagnetic"}, "notes_on_the_results": {"notes": ["Those differ slightly, which adds to the error of any difference between the runs, and can by itself fail a check.", "The direction of the lowest principal value lies 12° from the normal to a and b.", "The conductivity would be 14% higher without four-phonon scattering, and 1% lower in the relaxation-time approximation.", "Our own correction for the longest sound waves, which phono3py's mesh samples poorly, gives 12% of the conductivity.", "The grains' walls are taken to scatter every phonon. The conductivity in grains includes 0.52 W/(m K) of tunnelling, which was calculated again with the walls' scattering added to the modes' widths. The values by axis within one grain include tunnelling.", "Tunnelling isn't calculated again for the mean values without four-phonon scattering and with one isotope of each element, but is held at 0.51 W/(m K).", "By the fitted force constants, the lowest optical mode at Γ is 127 cm⁻¹, with 70% of its kinetic energy on Zn and 17% on Co (15% on Co1); and the lowest mode of the waves that double the cell, at q = (0, 0, 1/2), is 71 cm⁻¹, moving the atoms mostly along a, with 41% of its kinetic energy on Sb, 27% on Co (20% on Co2) and 24% on O. A mode can be low because its atoms are heavy, so these shares needn't show which atom is held most loosely.", "At 600 K its phonons are strongly damped. Heat then also shifts their frequencies, which is left out, and can change the value by a third or more.", "A separate calculation of its harmonic spectrum, by frozen waves, found no imaginary mode at its own wavevectors.", "The remaining notes are on the crystal's structure and ground state.", "The crystal's relaxation began in space group R3 with 10 atoms in the primitive cell, and didn't keep that symmetry."]}, "run_times": {"this_property": ["Drawing of randomly displaced supercells: 4 s on 4 vCPUs (Intel Xeon).", "r²SCAN+U single point, 141 runs (spin-polarised): from 36 s (60 atoms, 12 k-points) to 13 min (100 atoms, 12 k-points) on 16 vCPUs, summing to 5.6 h.", "r²SCAN+U single point, with its SCF unconverged, 4 runs (spin-polarised): from 9.9 min (80 atoms, 8 k-points) to 16 min (100 atoms, 2×2×2 k-mesh) on 16 vCPUs (AMD EPYC), summing to 52 min.", "r²SCAN+U single point, 4 runs (spin-polarised): from 23 min (80 atoms, 8 k-points) to 44 min (100 atoms, 2×2×2 k-mesh) on 32 vCPUs, summing to 2.1 h.", "r²SCAN+U single point (60 atoms, 12 k-points, spin-polarised): 15 min on 16 vCPUs (AMD EPYC).", "PBEsol+U single point, 3 runs (20 atoms, spin-polarised): from 13 s (24 k-points, light settings) to 81 s (54 k-points) on 4 vCPUs (AMD EPYC), summing to 1.8 min.", "PBEsol+U single point, 2 runs (20 atoms, 192 k-points, spin-polarised): 40 to 44 s each on 16 vCPUs (AMD EPYC).", "PBEsol+U search for the lowest filling of the orbitals, 2 runs (20 atoms, 18 k-points, spin-polarised, light settings): 18 s to 5.6 min each on 4 vCPUs (AMD EPYC).", "PBEsol+U relaxation (20 atoms, 90 k-points, spin-polarised, 8 steps): 64 s on 16 vCPUs (Intel Xeon).", "PBEsol+U single point with band energies, 3 runs (20 atoms, 192 k-points, spin-polarised): from 22 s (bands at 15 k-points) to 76 s (bands at 305 k-points) on 16 vCPUs, summing to 2.4 min.", "PBEsol+U DFPT permittivity and Born charges with their ground state (20 atoms, 108 k-points, 144-point k-mesh for the field's response in a reduced basis, spin-polarised): 5.2 min on 16 vCPUs (AMD EPYC).", "phono3py and FourPhonon, phonon Boltzmann transport with three-phonon scattering and randomly sampled four-phonon processes, after a fit of force constants to given forces (10 atoms, 891 three-phonon q-points): 18 min on 16 vCPUs (AMD EPYC).", "Together these used 181 vCPU-hours."]}}